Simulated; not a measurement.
{"formula": "SmMgPd", "space_group": "P-62m", "property": "Bader charges", "method": {"name": "r²SCAN, with Bader's analysis of the density", "program": "our DFT code", "known_error": "In our tests on ten compounds of lanthanides with 4f in the core, our DFT code's charge on the lanthanide was 0.03 to 0.08 e higher than VASP's, and no other element's differed by more."}, "notes": ["Sites are numbered by element in the order of the structure's list, and are given only where an element's atoms differ by 0.05 e or more.", "A Bader charge is not an oxidation state: in a salt it's usually smaller, and in an alloy it also counts how the atoms share the space.", "Our own script averages the atoms' charges, and gives any maximum of the density on a bond between two like atoms of a non-metal or metalloid to those atoms.", "Electrons between the atoms, as in an electride, count as an atom's unless the density has a maximum there.", "The remaining notes are on the crystal's structure and ground state.", "Sm is calculated as trivalent, with its 4f electrons held in the core, so their moment and levels are left out. Its PAW file is pslibrary's, regenerated with an added f projector that was set by agreement with VASP."], "structure": {"cell": {"a": 7.595, "c": 4.025}, "sites": [["Sm", "3f", 0.4153, 0, 0], ["Mg", "3g", 0.7604, 0, 0.5], ["Pd", "1a", 0, 0, 0], ["Pd", "2d", "1/3", "2/3", 0.5]], "relaxed_in": "r²SCAN", "starting_structure": "a calculated one from the Materials Project"}, "values": {"mean_charges_e": {"Sm": 1.34, "Mg": 1.3, "Pd": -2.64}, "charges_of_unlike_sites_e": {"Pd1": -3.17, "Pd2": -2.38}, "mean_basin_volumes_Å3": {"Sm": 21.2, "Mg": 8.6, "Pd": 37.3}}, "ground_state": {"method": "r²SCAN", "program": "our DFT code", "energy_above_hull_meV_per_atom": 0, "magnetic_order_without_4f_moments": "none"}, "run_times": {"this_property": ["Our DFT code, r²SCAN single point with Bader charges (9 atoms, 588 k-points): 48 s on 4 vCPUs (AMD EPYC)."]}}